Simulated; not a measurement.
{"formula": "CaCuBN", "space_group": "P4/nmm", "property": "electric field gradients and quadrupole couplings", "method": {"name": "r²SCAN", "program": "dft", "known_error": "In our tests on 74 crystals, 83 quadrupole couplings of various elements lay typically 10% from the measured ones, and within 25% four times in five, though small ones can be far off."}, "notes": ["The gradients are for atoms at rest. Vzz is the tensor's principal value of largest size. A coupling is the size of eQVzz/h, for the isotope's tabulated quadrupole moment Q (Stone, IAEA, INDC(NDS)-0833, 2021)."], "caution": "Some of these results are doubtful; see the notes after them.", "values": {"sites": {"Ca": {"Vzz_1e21_V_per_m2": 0.94, "asymmetry": 0.0, "isotope": "43Ca", "quadrupole_coupling_size_MHz": 0.93, "highest_NQR_line_MHz": 0.199}, "Cu": {"Vzz_1e21_V_per_m2": -0.97, "asymmetry": 0.0, "Vzz_axis": "along c", "isotope": "63Cu", "quadrupole_coupling_size_MHz": 5.14, "highest_NQR_line_MHz": 2.57}, "B": {"Vzz_1e21_V_per_m2": -2.52, "asymmetry": 0.0, "isotope": "11B", "quadrupole_coupling_size_MHz": 2.47, "highest_NQR_line_MHz": 1.24}, "N": {"Vzz_1e21_V_per_m2": -3.38, "asymmetry": 0.0, "isotope": "14N", "quadrupole_coupling_size_MHz": 1.67, "highest_NQR_line_MHz": 1.25}}}, "structure": {"origin_choice": 2, "cell": {"a": 3.514, "c": 7.902}, "sites": [["Ca", "2c", 0.25, 0.25, 0.3464], ["Cu", "2a", 0.75, 0.25, 0], ["B", "2c", 0.25, 0.25, 0.8247], ["N", "2c", 0.25, 0.25, 0.6524]], "relaxed_in": "r²SCAN", "starting_structure": "a calculated one from the Alexandria database"}, "ground_state": {"method": "r²SCAN", "program": "dft", "energy_above_hull_meV_per_atom": 79, "magnetic_order": "none"}, "notes_on_the_results": {"notes": ["At Cu, a coarser mesh of k-points changes the gradient by 10%.", "By Löwdin's projections, Cu's d orbitals hold 9.65 electrons, and dxy + dx²−y² − (dxz + dyz)/2 − dz² is 0.00, with z along the axis of Vzz. These counts move charge from anions to cations, so they compare only between sites with like neighbours, and to about 0.03 electron. A positive imbalance makes Vzz more positive, but uneven p orbitals, which aren't counted, often outweigh it.", "At Ca, B and N, a coarser mesh of k-points may change the gradient by up to a quarter, or by 0.04 × 10²¹ V/m² where it is small."]}, "run_times": {"this_property": ["r²SCAN single point with electric field gradients (8 atoms, 4,046 k-points): 19 s on 16 vCPUs (Intel Xeon).", "r²SCAN single point with electric field gradients (8 atoms, 1,960 k-points): 39 s on 4 vCPUs (Intel Xeon).", "r²SCAN single point (8 atoms, 968 k-points): 28 s on 4 vCPUs (Intel Xeon).", "Together these used 9.5 vCPU-minutes."]}}